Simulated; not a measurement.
{"formula": "Ni2SbO3", "space_group": "P-1", "property": "magnetic ground state among collinear orders", "method": {"name": "r²SCAN+U (U = 2.4 eV on Ni)", "program": "dft", "known_error": "On oxides and halides with a U in our tests, it told rightly whether a magnet has a net moment or is an antiferromagnet in 158 of 184, missed measured ordered moments by 0.3 μB on average, and gave an order to 10 of 11 that really have none. Its competing phases and elements may have used any of our builds. Put on one zero, their energies agreed within 0.13 meV per atom in nine of ten, but about one magnetic run in fifty ended in another state."}, "notes": ["The moments are spins alone, and a site's is that within a sphere whose radius is about 0.4 of its atom's shortest bond.", "A label such as Ni1 counts that element's sites, in the structure's order.", "The values with spin–orbit coupling rest on a further run, with no atom moved and the spins started along c. All the others leave it out.", "In our tests on oxides of divalent Mn or Ni, the gap in r²SCAN with a U was mostly too narrow, by up to 1.8 eV."], "caution": "Some of these results are doubtful; see the notes after them.", "values": {"magnetic_order": "antiferromagnetic", "kind_of_order_is_decided_in_this_method": true, "net_moment_μB_per_formula_unit": 0.0, "site_moments_μB": {"Ni1": [1.61, -1.61], "Ni2": [1.63, -1.63], "O2": [0.11, -0.11], "O3": [0.1, -0.1]}, "with_spin_orbit": {"sizes_of_spin_moments_μB": {"Ni": 1.62}}, "without_it_on_the_same_k_points": {"sizes_of_spin_moments_μB": {"Ni": 1.62}}, "list_of_orders": [{"order": "the ground state's order (spins opposed in all of the Ni2–Ni2 pairs at 2.77 Å, none at 2.89 Å, none of the Ni1–Ni2 pairs at 2.91 Å, all at 4.05 Å, all at 4.15 Å and all of the Ni1–Ni1 pairs at 4.86 Å)", "energy_meV_per_magnetic_atom": -33}, {"order": "spins opposed in all of the Ni2–Ni2 pairs at 2.77 Å, none at 2.89 Å, none of the Ni1–Ni2 pairs at 2.91 Å, all at 4.05 Å, all at 4.15 Å and none of the Ni1–Ni1 pairs at 4.86 Å", "energy_meV_per_magnetic_atom": -33}, {"order": "spins opposed in none of the Ni2–Ni2 pairs at 2.77 Å, all at 2.89 Å, none of the Ni1–Ni2 pairs at 2.91 Å, all at 4.05 Å, all at 4.15 Å and all of the Ni1–Ni1 pairs at 4.86 Å", "energy_meV_per_magnetic_atom": -27}, {"order": "parallel spins", "energy_meV_per_magnetic_atom": 0}]}, "structure": {"cell": {"a": 5.161, "b": 5.95, "c": 6.123, "alpha": 105.6, "beta": 100.51, "gamma": 107.65}, "sites": [["Ni", "2i", 0.2276, 0.0283, 0.3949], ["Ni", "2i", 0.2389, 0.5369, 0.4222], ["Sb", "2i", 0.3166, 0.1168, 0.9211], ["O", "2i", 0.0368, 0.7704, 0.5405], ["O", "2i", 0.4311, 0.312, 0.2844], ["O", "2i", 0.4388, 0.7982, 0.2891]], "relaxed_in": "r²SCAN+U (U = 2.4 eV on Ni)", "starting_structure": "a calculated one from the Alexandria database"}, "ground_state": {"method": "r²SCAN+U", "program": "dft", "energy_above_hull_meV_per_atom": 316}, "notes_on_the_results": {"notes": ["By their coarse meshes of k-points, the list's energies can be several meV off.", "The lowest calculated mixture of competing phases rests on the fitted energy of Ni, with which that metal's compounds are usually off by 0.1 eV for each of its atoms, and seldom by over 0.3. Alloys and other metal-rich compounds of Ni are left out in r²SCAN+U, and one of them might lower the mixture.", "Spins are opposed in all of the Ni2–Ni2 pairs at 2.76 Å and in all of the Ni1–Ni1 pairs at 2.85 Å. The spins form alternating (1 0 −2) layers, 2.8 Å apart. The pairs that O bridges at over 140° are Ni–O–Ni at 4.06 Å (162°) and 4.12 Å (170°), all opposed.", "This is the lowest state found from 35 collinear starts. The list's distances and energies, per Ni, are from rougher runs with fewer k-points, on the structure relaxed from parallel spins. With the two compared states relaxed and with the full k-points, this state lies 35 meV per Ni below parallel spins. The list leaves out further states, from −26 up."]}}